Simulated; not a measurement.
{"formula": "Mg5FeRh6", "space_group": "Immm", "property": "relaxed structure and formation energy", "method": {"name": "r²SCAN", "program": "dft", "known_error": "On magnetic metals in our tests, it missed measured formation enthalpies by 0.08 eV per atom and volumes by 2% on average. Its competing phases and elements may have used any of our builds. Put on one zero, their energies agreed within 0.13 meV per atom in nine of ten, but about one magnetic run in fifty ended in another state."}, "notes": ["A learned potential took the relaxation's first steps, and DFT finished it. No distortion of lower symmetry was looked for, except any that an order of spins or orbitals brings, so the crystal may be unstable against one.", "The hull is built from a list of measured and predicted phases of these elements, in the same method. Most of those were relaxed by a learned potential and then loosely by DFT, which in a few left the potential's cell as it was.", "In our tests the cohesive energies of 22 transition metals missed by 0.4 eV per atom on average, and a compound carries its elements' errors in proportion.", "The states at the Fermi level are averaged over about 0.1 eV.", "A label such as Mg1 counts that element's sites, in the structure's order.", "The formation energy is relative to hcp Mg, ferromagnetic bcc Fe and fcc Rh.", "Our list of phases has no other structure of this formula, so none was compared.", "r²SCAN puts the magnetic metals Cr, Fe and Co too low in energy beside many of their compounds, so one that has been made can seem unstable, most of all where that element is among its competing phases. In our tests, the formation energies of CoSb, Co₂P, Zr₂Co, HfCo₂, FeGe, FeSi and Cr₃Si lay about 0.1 to 0.2 eV per atom above measured ones, but those of Pt's alloys with Cr or Fe (CrPt₃, FePt, FePt₃ and Fe₃Pt) lay about as far below.", "r²SCAN can give a metal moments that are too large, or that the real one lacks, and can choose the wrong order."], "values": {"formation_energy_eV_per_atom": -0.444, "energy_above_hull_meV_per_atom": 4, "cohesive_energy_eV_per_atom": 4.27, "band_gap_eV": 0.0, "states_at_fermi_level_per_eV_per_atom": 0.46, "unenhanced_sommerfeld_coefficient_mJ_per_K2_per_mol_of_atoms": 1.09, "density_g_per_cm3": 7.61, "volume_Å3_per_atom": 14.45, "magnetic_order": "antiferromagnetic", "kind_of_order_is_decided_in_this_method": true, "net_moment_μB_per_formula_unit": 0.0, "dimensions_of_bonding": 3, "is_polar": false, "nearest_neighbours_Å": {"Fe–Rh": 2.59, "Mg–Rh": 2.63}, "neighbours": {"Mg1": "8 Rh (4 at 2.63 and 4 at 2.70 Å), 4 Mg at 3.06 Å and 2 Fe at 3.07 Å", "Mg2": "8 Rh (4 at 2.64, 2 at 2.65 and 2 at 2.69 Å) and 4 Mg (2 at 3.05 and 2 at 3.07 Å)", "Mg3": "8 Rh (4 at 2.68 and 4 at 2.69 Å) and 6 Mg (2 at 3.05, 2 at 3.06 and 2 at 3.07 Å)", "Fe": "8 Rh (4 at 2.59 and 4 at 2.61 Å) and 6 Mg (2 at 3.07 and 4 at 3.10 Å)", "Rh1": "2 Fe at 2.61 Å, 6 Mg (2 at 2.65, 2 at 2.69 and 2 at 2.70 Å) and 5 Rh (1 at 2.92 and 4 at 3.03 Å)", "Rh2": "1 Fe at 2.59 Å, 7 Mg at 2.63 to 2.69 Å and 3 Rh (1 at 3.00 and 2 at 3.03 Å)"}, "lowest_mixture_of_other_formulas": [{"formula": "MgRh", "space_group": "Pm-3m", "share_of_atoms": 0.667, "formation_energy_eV_per_atom": -0.467, "structure_is_from": "the Materials Project"}, {"formula": "MgFeRh2", "space_group": "P4/mmm", "share_of_atoms": 0.333, "formation_energy_eV_per_atom": -0.41, "structure_is_from": "OQMD"}], "energy_above_that_mixture_meV_per_atom": 4}, "structure": {"cell": {"a": 4.336, "b": 6.141, "c": 13.02}, "sites": [["Mg", "2a", 0, 0, 0], ["Mg", "4i", 0, 0, 0.3302], ["Mg", "4j", 0.5, 0, 0.166], ["Fe", "2d", 0.5, 0, 0.5], ["Rh", "4h", 0, 0.2381, 0.5], ["Rh", "8l", 0, 0.256, 0.1621]], "relaxed_in": "r²SCAN", "before_relaxation": {"source": "a calculated one from the Alexandria database", "space_group": "Immm", "cell": {"a": 4.357, "b": 6.228, "c": 13.099}, "sites": [["Mg", "2a", 0, 0, 0], ["Mg", "4i", 0, 0, 0.3298], ["Mg", "4j", 0.5, 0, 0.166], ["Fe", "2d", 0.5, 0, 0.5], ["Rh", "4h", 0, 0.237, 0.5], ["Rh", "8l", 0, 0.2565, 0.1616]]}}, "notes_on_the_results": {"notes": ["The relaxed crystal is itself among the listed phases, one from Alexandria."]}, "run_times": {"relaxation_and_ground_state": ["The learned potential PET-OMat, first guess at the structure, which DFT may not use (12 atoms): 12 s on 4 vCPUs (AMD EPYC).", "r²SCAN single point, 3 runs (12 atoms): from 9 s (48 k-points, spin-polarised) to 17 s (243 k-points, spin-polarised, light settings) on 4 vCPUs (AMD EPYC), summing to 38 s.", "r²SCAN single point, 10 runs (spin-polarised): from 9 s (12 atoms, 320 k-points, light settings) to 79 s (24 atoms, 288 k-points) on 16 vCPUs (AMD EPYC), summing to 4.4 min.", "r²SCAN relaxation, 3 runs (spin-polarised): from 16 s (12 atoms, 240 k-points, 5 steps) to 30 s (24 atoms, 120 k-points, 4 steps) on 16 vCPUs (AMD EPYC), summing to 71 s.", "r²SCAN single point with band energies (24 atoms, 288 k-points, bands at 196 k-points, spin-polarised): 95 s on 16 vCPUs (AMD EPYC).", "Together these used 2.0 vCPU-hours."]}}